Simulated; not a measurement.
{"formula": "La2Ag3", "space_group": "Fdd2", "property": "orbital make-up of the electronic states", "method": {"name": "r²SCAN, with Löwdin's projections of the states", "program": "our DFT code", "known_error": "In our tests on 61 crystals, our DFT code and VASP agreed within 0.05 eV on a centre and 1 point on a share nine times in ten, but another choice of orbitals often changes a share by 10 to 60% of itself, and typically moves a centre by 0.1 eV, or by 0.3 for an early metal's d and 0.7 for a metal's p."}, "notes": ["Our DFT code projects the states on free atoms' orbitals, made orthogonal by Löwdin's method, and our own script averages over energy, so counts and shares are approximate.", "A shell's centre is the mean energy of the middle 80% of its filled states, over all its element's atoms, and its marks are the means around their 10% and 90% points. Its count includes its share of the bonds, so a formally empty shell has one too.", "Energies are from the Fermi level, and states are counted down to −12 eV, or −17 for La 5d. A shell may have gaps between its marks, so its centre is a mean and needn't be a level. Weight in a distant band can pull a mark far out, and the centre too.", "Densities of states are of both spins, and are converged to about 5%, except beside narrow peaks and in dips. Those at the Fermi level are averaged over about 0.1 eV, so beside a steep edge they take in its tail.", "The rest of the states lies in shells that aren't named, such as most elements' outer s, or in no orbital, as between the atoms. Most metals' empty p shells aren't projected on, so their neighbours' counts and shares take in part of that weight.", "The d shell of La is wide enough to take in part of the neighbours' states, so its weight in the filled states and at the Fermi level can be too high.", "The f shell of La is empty in the free atom, so its count is mixed in from other states, and its weight in the filled states and at the Fermi level depends much on the projection."], "structure": {"cell": {"a": 10.129, "b": 17.052, "c": 5.943}, "sites": [["La", "16b", 0.0785, 0.1993, 0], ["Ag", "8a", 0, 0, 0.1975], ["Ag", "16b", 0.0733, 0.1238, 0.5065]], "relaxed_in": "r²SCAN", "starting_structure": "a calculated one from the Alexandria database"}, "values": {"filled_shells": {"La 5d": {"electrons_per_atom": 2.3, "centre_eV": -1.69, "lower_mark_eV": -5.1, "upper_mark_eV": -0.1}, "La 4f": {"electrons_per_atom": 0.1, "centre_eV": -1.77, "lower_mark_eV": -5.4, "upper_mark_eV": -0.1}, "Ag 4d": {"electrons_per_atom": 9.7, "centre_eV": -5.1, "lower_mark_eV": -5.9, "upper_mark_eV": -4.2}}, "states_at_the_fermi_level_per_eV_per_atom": 1.04, "mean_states_per_eV_per_atom_in_ranges_from_the_fermi_level": {"−1.5 to 0 eV": 0.6, "−0.3 to 0 eV": 0.85, "0 to 0.3 eV": 1.02, "0 to 1.5 eV": 1.21}, "shares_at_the_fermi_level_percent": {"La 5d": 68, "La 4f": 6, "Ag 4d": 4, "the rest": 22}, "states_at_the_fermi_level_per_eV_per_atom_of_its_element": {"La 5d": 1.76, "La 4f": 0.16, "Ag 4d": 0.063}}, "ground_state": {"method": "r²SCAN", "program": "our DFT code", "energy_above_hull_meV_per_atom": 72, "magnetic_order": "none"}, "notes_on_the_results": {"notes": ["Within 1.5 eV of the Fermi level the density of states, per eV and atom and averaged over about 0.1 eV, is highest (2.02) at the upper end of that range. Within 1.5 eV of the Fermi level it is lowest (0.34) at the lower end of that range.", "The remaining notes are on the crystal's structure and ground state.", "Another structure of this formula, one from Alexandria in space group Cmcm, lies 53 meV per atom below the crystal."]}, "run_times": {"this_property": ["Our DFT code, r²SCAN single point with density of states (10 atoms, 7×7×7 k-mesh, 14×14×14 k-mesh for the density of states): 3.0 min on 16 vCPUs (Intel Xeon)."]}}